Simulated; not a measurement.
{"formula": "FeAuAl2", "space_group": "P4/mmm", "property": "optical response and colour of a metal", "method": {"name": "r²SCAN", "program": "dft", "known_error": "In our tests on 21 metals, its reflectance near 633 nm missed the measured one by 4 percentage points in the median, but by 19 to 28 in copper, TiN and AuAl₂, and in an earlier test by 38 in VN."}, "notes": ["The spectrum is that of independent particles, without local fields or spin–orbit coupling. The free electrons' damping isn't calculated, but taken as 0.1 eV. The transitions between bands are smeared by 0.1 eV, and their lifetimes, which would smooth peaks and dips, are left out.", "A reflectance is a flat surface's at normal incidence, and the colour is that of its mirror reflection in daylight. They and ε are means over polarisations. The film is free-standing and has that mean ε, and the sunlight is AM1.5G. The sphere is far smaller than the wavelength, and a value for a range is a mean over photon energy. The dip is the lowest clear local minimum from 390 to 750 nm, and its place is only rough.", "r²SCAN puts the filled d bands of Au too high, so any transitions from them begin too low, in a true metal by some tenths of an eV. These are the figures of the magnetic order that is given, and can change much with that order. The plasma energy and colour can be far off if the moments are false.", "The lowest plasmon is taken as the first energy at which ε₁ rises through zero with an ε₂ under 2, or under 5 if that zero is sharp. The strongest peak of energy loss can lie far higher. Over 8 eV ε₁ often grazes zero, so the plasmon can be many eV wide, and another zero could have counted. Its energy hasn't been tested against measurement.", "The remaining notes are on the crystal's structure and ground state.", "r²SCAN puts the magnetic metals Cr, Fe and Co too low in energy beside many of their compounds, so one that has been made can seem unstable, most of all where that element is among its competing phases.", "r²SCAN can give a metal moments that are too large, or that the real one lacks, and can choose the wrong order."], "values": {"unscreened_plasma_energy_of_free_electrons_eV": 3.98, "least_unscreened_plasma_energy_over_polarisations_eV": 3.88, "polarisation_of_plasmon_and_onset": "none, as they are those of the mean ε", "lowest_plasmon_eV": 18.0, "interband_onset_eV": null, "reflectance_percent": {"450 nm": 51, "550 nm": 53, "633 nm": 58, "650 nm": 60}, "permittivity_at_633_nm": {"ε1": -4.6, "ε2": 22}, "dip_in_reflectance": {"wavelength_nm": 510, "reflectance_percent": 48}, "interband_ε2": {"0.5 eV": 49, "0.75 eV": 31, "1 eV": 28, "1.25 eV": 37, "1.5 eV": 45, "2 eV": 21, "3 eV": 19, "5 eV": 8.7}, "plasmonic_quality_−ε1/ε2_at_633_nm": 0.21, "colour_CIELAB": {"L*": 78, "a*": 5, "b*": 2, "C*": 5}, "sunlight_absorbed_by_an_opaque_piece_percent": 41, "daylight_through_a_10_nm_film_percent": 24, "width_of_hyperbolic_range_eV": 0.0, "absorption_of_a_small_sphere_in_water_um2_per_um3": {"400 to 700 nm": 13, "700 to 1350 nm": 3.7}, "mean_interband_ε2_from_800_to_2500_nm": 35}, "structure": {"cell": {"a": 4.145, "c": 3.311}, "sites": [["Fe", "1a", 0, 0, 0], ["Au", "1c", 0.5, 0.5, 0], ["Al", "2e", 0, 0.5, 0.5]], "relaxed_in": "r²SCAN", "starting_structure": "a calculated one from the Alexandria database"}, "ground_state": {"method": "r²SCAN", "program": "dft", "energy_above_hull_meV_per_atom": 91, "magnetic_order": "antiferromagnetic"}, "notes_on_the_results": {"notes": ["The free electrons' plasma energy is 3.98 eV (4.0 across c and 3.9 along c). The mean ε₁ first rises through zero at 0.80 eV, but with an ε₂ of 32 that is too damped to count as a plasmon. The lowest zero that is sharp, or has little loss, is the plasmon at 18.00 eV.", "Up to 8 eV, the mean ε₂ of the transitions between bands has a local peak of 46 at 1.5 eV. It is already over 1 at 0.3 eV, the lowest energy that is looked at, so no onset is given. A clear window, in which it stays under 1 just above the plasmon, is looked for only where the plasmon lies under 5 eV.", "At 633 nm, by axis, ε is −2.1 + 19i across c and −9.5 + 28i along c. Depending on the polarisation, it reflects 55% across c and 66% along c, a contrast of 11 points.", "The absorption of a small sphere of it in water has no strong, clear peak between 0.5 and 5 eV, but rises to 62 μm² per μm³ by 5 eV. The sphere's plasmon needs ε₁ near −3.5 and a small ε₂.", "From 2.29 eV to 3.12 eV, ε₁ is negative for one polarisation and positive for another, and that is the widest of several such stretches. But to count as hyperbolic it has to be larger in size than ε₂ in both, and no such range is 0.05 eV wide. Within that stretch it comes nearest at 2.76 eV, where ε is 5.2 + 17i across c and −6.6 + 19i along c."]}, "run_times": {"this_property": ["r²SCAN single point with independent-particle optics (8 atoms, 720 k-points, 180-point k-mesh for the optics, 89 bands, k·p interpolation between the k-points, spin-polarised): 2.0 min on 4 vCPUs (Intel Xeon)."]}}